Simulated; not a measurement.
{"film": "amorphous In–Ga–Zn oxide (In:Ga:Zn = 1:1:4)", "defect": "one added H", "method": "Plane-wave PAW DFT in VASP 6.6.1, with the potentials In_d, Ga_d_GW, Zn, O and H, at 450 eV, in a periodic amorphous cell of about 72 metal atoms, made self-consistent at the one k-point (¼, ¼, ¼). Each run begins with a rough one in PBEsol, which in a charged cell gives a BRMIX warning, as it starts from neutral atoms. Every run is a single point at a structure that r²SCAN relaxed in our DFT code, in a cell that a learned potential had quenched. A defect's structure is a minimum from a search about one site. It needn't be the lowest there, nor its charge the stable one. The cell has one defect for about 100 O, and a uniform background cancels any charge. Its O are matched to the perfect film's by the least movement, which also names any vacant site, and a distance from the defect is from the nearest of that site and its H. r²SCAN and LAK are meta-GGAs, and HSE06 is a screened hybrid. A quadrupole coupling, as NMR sees it, is C_Q = eQV_zz/h, where V_zz is the largest principal value in size of the electric field gradient at the nucleus, with the atoms at rest and no spin. η is that tensor's asymmetry, from 0 to 1, and near 1 the sign of C_Q means little. Q is 2.85783 for ²H, −25.58 for ¹⁷O, 772 for ¹¹⁵In, 107 for ⁷¹Ga and 122 for ⁶⁷Zn, in mb (Pyykkö, Mol. Phys. 116, 1328, 2018), the last good to 8%. The cores are frozen, so their polarisation is left out. The atoms described are any H, any hydroxyl's O, the nearest metal to any H on metal and, where electrons are trapped, the nearby metal or pair of metals whose spheres gain most s electrons in r²SCAN. Beside an H, those must also match the metals that hold the electrons in our DFT code. If that leaves no O or no metal, the most changed one is added, which is that within 4 Å whose 1s level the defect moves most, up or down. In, Ga and Zn count as bonded to O within 2.65, 2.35 and 2.5 Å, and to H within 2.45, 2.2 and 2.25, and H to O within 1.3.", "film's_making": "The film is modelled by 6 cubic, periodic and stoichiometric cells of 156 atoms, with no surface and no hydrogen of their own. A learned potential cooled each from a melt, at 10 K/ps from 1,900 to 700 K, at no pressure. 2 more of this film's cells were dropped for beginning to crystallise. r²SCAN relaxed the cells to zero pressure, though a cube keeps a shear stress of about 1 GPa, and aged them: it put a vacancy (neutral, and +2) or a proton at each O, or a hydride beside each metal atom, relaxed, undid that and relaxed again, and kept any form that was over 0.04 eV lower with no O–O or metal–metal bond. A wider search can still find lower ones. A sputtered or ALD film isn't made so, and its structure may differ.", "known_errors": "Against PySCF's r²SCAN with all electrons in 11 small molecules, the gradients at In, Ga and Zn were on average 10 to 12% too small with the usual potentials, and 2 to 4% with semicore ones, which free the next s and p shells. With either they were about 4% too small at O, and 3% too large at H. In four cells of amorphous InGaZnO₄, semicore potentials raised In's by 10%, Ga's by 9% and Zn's by 4%. No value here is corrected for that. In five defects' cells with the usual potentials, a cutoff of 600 eV or four k-points moved an element's in r²SCAN by under 1% on average. No larger cell was tried, and no second code has repeated a film.", "lab_check": "Against seven measured couplings of Zn, Ga and O in crystalline oxides and hydroxides, r²SCAN's median miss was 20%, which misses our bar of 15%, LAK's 20% and HSE06's 18%. r²SCAN's were 20 to 26% too small at three Ga, 43% at the one Zn, and up to 17% too large at three O. With semicore potentials, which we tried afterwards, its median miss was 18%. We found none at In or H, or in a film.", "series": "Quadrupole couplings: added H atoms in amorphous In–Ga–Zn oxide (In:Ga:Zn = 1:1:4)", "cell": {"name": "cell 6, site 118", "atoms_with_no_defect": "In12 Ga12 Zn48 O84", "side_Å": 12.51, "film's_density_g/cm³": 5.7}, "charge": "−1", "hydrogen_is": "a hydroxyl", "atoms_within_4_Å_of_the_defect_or_described_below,_by_their_numbers_in_this_cell,_xyz_in_Å": "H 156: 0.00 0.00 0.00; O 145: -0.54 0.65 0.51; O 115: 0.60 -0.93 -1.29; Zn 46: -0.47 2.20 -0.83; Ga 14: -1.21 -1.06 -1.99; Zn 28: -2.64 -0.02 -0.19; Ga 16: -1.02 0.30 2.49; Zn 56: 1.58 -2.28 -0.34; O 89: 1.23 2.77 0.04; O 146: -0.36 -1.46 2.75; O 118: -0.40 1.74 -2.76; O 152: -2.77 0.32 1.82; In 0: 2.00 1.89 2.01; O 153: 0.16 1.65 2.99; In 2: 1.37 -0.22 -3.20; Zn 62: 2.69 2.08 -1.20; O 119: 2.58 -0.18 2.55; Ga 19: 1.48 -1.67 2.91; O 132: -1.94 -2.84 -1.78; O 97: 2.21 -2.76 1.58; Zn 33: 3.85 -0.36 0.58; O 124: 3.42 -1.76 -0.71; O 109: 3.60 1.51 0.50; O 84: -0.44 -1.24 -3.72; O 111: 0.44 -3.93 -0.14", "about_this_form": ["This form is a minimum in r²SCAN, but not in HSE06. Relaxing it in HSE06 in our DFT code led to another structure, with a move of 0.9 Å and a formation energy about 0.2 eV lower. All values here, HSE06's included, are at r²SCAN's structure.", "In r²SCAN this form's highest filled level lies over the conduction edge or within 0.3 eV of it, so in a larger cell the band may take its electrons.", "Its H is bonded as at charge +1, and metals nearby trap the two further electrons. Except in Ga-rich films with no In, such forms nearly always lie over their site's form at +1 in HSE06, even with the Fermi level at the conduction edge.", "The film doesn't go back once this defect is undone, so its changes include a lasting rearrangement."], "nuclei": [{"nucleus": "²H of atom 156", "is": "a hydroxyl's H", "neighbours_(and_how_many_O_each_metal_has)": "nearest O at 0.988 and 1.70 Å; its O has Zn at 2.04 Å (4 O), Ga at 2.07 Å (5 O), Zn at 2.31 Å (4 O)", "C_Q_MHz": {"r²SCAN": 0.219, "LAK": 0.218, "HSE06": 0.22}, "η": {"r²SCAN": 0.05, "LAK": 0.06, "HSE06": 0.06}}, {"nucleus": "¹⁷O of atom 145", "is": "a hydroxyl's O", "neighbours_(and_how_many_O_each_metal_has)": "Zn at 2.04 Å (4 O), Ga at 2.07 Å (5 O), Zn at 2.31 Å (4 O); H at 0.988 Å", "from_the_defect_Å": 0.99, "in_the_perfect_film": "Ga at 1.84 Å (4 O), Zn at 1.90 Å (4 O), Zn at 2.09 Å (4 O), Zn at 2.48 Å (5 O)", "moved_from_there_Å": 2.31, "in_the_perfect_film_in_r²SCAN": {"C_Q_MHz": 3.35, "η": 0.91}, "C_Q_MHz": {"r²SCAN": 5.06, "LAK": 5.16, "HSE06": 5.24}, "η": {"r²SCAN": 0.73, "LAK": 0.83, "HSE06": 0.71}}, {"nucleus": "⁷¹Ga of atom 14", "is": "a metal with a share of the trapped electrons", "neighbours": "O at 1.91, 1.93 and 1.95 Å; nearest metal Zn at 2.52 Å", "from_the_defect_Å": 2.56, "in_the_perfect_film": "O at 1.84, 1.84, 1.86 and 1.88 Å; nearest metal In at 2.86 Å", "moved_from_there_Å": 0.27, "s_electrons_gained_in_r²SCAN": 0.13, "in_the_perfect_film_in_r²SCAN": {"C_Q_MHz": 15.1, "η": 0.36}, "C_Q_MHz": {"r²SCAN": -26.5, "LAK": -28.0, "HSE06": -28.3}, "η": {"r²SCAN": 0.47, "LAK": 0.44, "HSE06": 0.45}}], "other_atoms_within_4_Å": {"columns": "the atom (and its neighbours), its distance from the defect in Å, C_Q in MHz in the perfect film in r²SCAN, the same here in r²SCAN, LAK and HSE06, and η here in r²SCAN", "rows": ["O 115 (InGaZn) 1.70 3.75 3.39 3.15 3.52 0.22", "Zn 46 (4 O) 2.39 14.9 15.6 15.9 15.8 0.87", "Zn 28 (4 O) 2.64 -17.3 -15.6 -17.0 -17.4 0.19", "Ga 16 (5 O, was 4 O) 2.71 14.6 19.1 19.5 -19.8 0.99", "Zn 56 (4 O) 2.79 40.8 38.7 39.5 39.0 0.05", "O 89 (In2Zn2) 3.03 -2.45 -2.29 -2.18 -2.41 0.38", "O 146 (Ga2Zn) 3.13 5.77 5.97 5.58 6.20 0.12", "O 118 (InZn2, was In2Zn2) 3.29 1.80 3.13 2.99 3.23 0.37", "O 152 (InGaZn2, was GaZn2) 3.33 4.39 -2.82 -2.74 -2.96 0.50", "In 0 (5 O, was 6 O) 3.41 251 256 253 271 0.91", "O 153 (InGaZn) 3.42 5.44 5.16 4.82 5.37 0.42", "In 2 (5 O, was 6 O) 3.49 358 386 382 407 0.54", "Zn 62 (4 O) 3.61 34.7 39.7 40.4 39.7 0.19", "O 119 (InGaZn2) 3.63 3.01 3.03 2.94 3.12 0.81", "Ga 19 (4 O) 3.66 9.9 9.9 10.0 10.4 0.42", "O 132 (InGa2Zn) 3.87 -2.30 -0.96 -0.78 -0.92 0.56", "O 97 (GaZn3) 3.88 -1.85 -2.23 -2.20 -2.29 0.52", "Zn 33 (4 O) 3.91 34.6 34.4 35.0 35.2 0.74", "O 124 (Zn3) 3.92 4.65 4.60 4.43 4.68 0.66", "O 109 (InZn3) 3.93 -2.22 -2.04 -1.88 -2.06 0.78", "O 84 (InGaZn) 3.95 2.83 3.84 3.60 3.89 0.68", "O 111 (InZn3) 3.95 -2.10 -2.12 -2.08 -2.21 0.59"]}, "run_times": ["r²SCAN ground state, with core levels and field gradients, in VASP, 2 runs (156 to 157 atoms): 550 to 728 s each on 16 vCPUs (Intel Xeon).", "LAK ground state, with core levels and field gradients, in VASP (157 atoms): 766 s on 16 vCPUs (Intel Xeon).", "HSE06 ground state, with core levels and field gradients, in VASP (157 atoms): 2,875 s on 16 vCPUs (AMD EPYC)."]}